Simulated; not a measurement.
{"formula": "K4ZnSi2O7", "space_group": "P-1", "property": "refractive index and optical absorption", "method": {"name": "r²SCAN by independent particles, moved to HSE06's gap, without excitons, local fields, phonons or spin–orbit coupling", "program": "dft", "known_error": "In our tests on 54 crystals with direct gaps over 1.2 eV, it missed the refractive index measured below the gap by 3% on average, while Abbe numbers were about a quarter too high, and absorption near the edge was often only half the measured."}, "notes": ["The remaining notes are on the crystal's structure and ground state.", "The gap in r²SCAN is typically 20 to 30% too narrow, by our tests."], "structure": {"cell": {"a": 6.144, "b": 6.614, "c": 6.818, "alpha": 112.2, "beta": 100.99, "gamma": 105.27}, "sites": [["K", "2i", 0.19, 0.4375, 0.783], ["K", "2i", 0.414, 0.9512, 0.7122], ["Zn", "1a", 0, 0, 0], ["Si", "2i", 0.2803, 0.4283, 0.2743], ["O", "1h", 0.5, 0.5, 0.5], ["O", "2i", 0.0295, 0.2662, 0.2811], ["O", "2i", 0.2775, 0.6625, 0.2588], ["O", "2i", 0.3228, 0.2373, 0.0599]], "relaxed_in": "r²SCAN", "starting_structure": "a calculated one from the Open Quantum Materials Database"}, "values": {"refractive_index_at_long_wavelengths": 1.56, "electronic_permittivity": 2.43, "refractive_index_at_589_nm": 1.57, "refractive_index_at_589_nm_by_polarisation": {"at 22° from c": 1.56, "at 13° from a": 1.57, "at 43° from b": 1.6}, "birefringence_at_long_wavelengths": 0.039, "birefringence_at_589_nm": 0.042, "abbe_number": 55, "onset_of_direct_absorption_at_1_per_μm_eV": 5.64, "onset_above_band_gap_eV": 1.14, "onset_of_direct_absorption_at_10_per_μm_eV": 6.58, "direct_absorption_at_589_nm_per_μm": 0, "efficiency_of_an_ideal_solar_cell_0.5_μm_thick_by_direct_absorption_percent": 0.0}, "ground_state": {"method": "r²SCAN", "program": "dft", "energy_above_hull_meV_per_atom": 74, "magnetic_order": "none"}, "notes_on_the_results": {"notes": ["Every transition is moved up by 1.14 eV, which makes the least direct gap 4.63 eV, as in HSE06. The band gap in HSE06 is 4.50 eV, and without phonons nothing is absorbed between the two.", "The transition across r²SCAN's least direct gap, at Γ, is forbidden or nearly so: its Kane energy 2|p|²/m is under 0.01 eV. The first transition at that point whose mean Kane energy is 1 eV or more lies 1.31 eV higher.", "Direct absorption that is under 1 per μm, but can still matter in a thick piece, begins at the least direct gap of 4.63 eV.", "Some polarisation reaches 1 per μm at 5.26 eV, and at 6.16 eV all of them do, a spread of 0.91 eV. The first polarisation lies at 64° from a and the last at 40° from b, 68° apart.", "Up to 12 eV, the mean ε₂, smoothed by 0.1 eV, has peaks of 2.0 at 9.4 eV and 2.4 at 10.3 eV.", "The onsets share the error of HSE06's gap. In our tests on crystals other than halides to which it gave 4 to 6 eV, HSE06 missed 14 measured band gaps by 0.4 eV on average, nearly always too narrow, and 28 edges of absorption by as much, either way."]}, "run_times": {"this_property": ["HSE06 single point with band energies (14 atoms, 3×3×3 k-mesh, bands at 8 k-points): 51 s on 16 vCPUs (Intel Xeon).", "r²SCAN single point with independent-particle optics (14 atoms, 80 k-points, 97 bands, k·p interpolation between the k-points): 1.7 min on 4 vCPUs (Intel Xeon).", "r²SCAN single point with independent-particle optics (14 atoms, 80 k-points, 1 k-point for the optics, 24 empty bands): 52 s on 4 vCPUs (Intel Xeon).", "Together these used 24 vCPU-minutes."]}}